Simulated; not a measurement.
{"formula": "Y2SeS2", "space_group": "Immm", "property": "relaxed structure and formation energy", "method": {"name": "r²SCAN+rVV10", "program": "dft", "known_error": "On compounds with a large volume per atom in our tests, it missed measured formation enthalpies by 0.06 eV per atom and volumes by 1.7% on average. Its competing phases and elements may have used one too. Put on one zero, their energies agreed within 0.13 meV per atom in nine of ten, but about one magnetic run in fifty ended in another state."}, "notes": ["A learned potential took the relaxation's first steps, and DFT finished it. No distortion of lower symmetry was looked for, except any that an order of spins or orbitals brings, so the crystal may be unstable against one.", "The hull is built from a list of measured and predicted phases of these elements, in the same method. Most of those were relaxed by a learned potential and then loosely by DFT, which in a few left the potential's cell as it was.", "In our tests the cohesive energies of 22 transition metals missed by 0.4 eV per atom on average, and a compound carries its elements' errors in proportion.", "The formation energy is relative to hcp Y (ferromagnetic in r²SCAN+rVV10, unlike the real metal; the moments lower that metal by about 40 meV per Y atom), trigonal Se and orthorhombic S₈.", "Our list of phases has no other structure of this formula, so none was compared.", "The gap in r²SCAN+rVV10 is typically 20 to 30% too narrow, by our tests."], "values": {"formation_energy_eV_per_atom": -2.337, "energy_above_hull_meV_per_atom": 14, "cohesive_energy_eV_per_atom": 5.85, "band_gap_eV": 2.16, "gap_is_direct": false, "least_direct_gap_eV": 2.56, "density_g_per_cm3": 3.91, "volume_Å3_per_atom": 27.28, "magnetic_order": "none", "dimensions_of_bonding": 3, "is_polar": false, "nearest_neighbours_Å": {"Y–S": 2.72, "Y–Se": 2.86}, "neighbours": {"Y": "4 S at 2.72 Å and 2 Se at 2.86 Å [YS₄Se₂ octahedron, angles 84 to 96°]", "Se": "4 Y at 2.86 Å", "S": "4 Y at 2.72 Å"}, "lowest_mixture_of_other_formulas": [{"formula": "Y2S3", "space_group": "Pnma", "share_of_atoms": 0.5, "formation_energy_eV_per_atom": -2.427, "structure_is_from": "the Materials Project"}, {"formula": "Y2Se2S", "space_group": "Cmcm", "share_of_atoms": 0.5, "formation_energy_eV_per_atom": -2.275, "structure_is_by_analogy": true}], "energy_above_that_mixture_meV_per_atom": 14}, "structure": {"cell": {"a": 4.02, "b": 5.37, "c": 12.638}, "sites": [["Y", "4i", 0, 0, 0.1608], ["Se", "2b", 0, 0.5, 0.5], ["S", "4j", 0.5, 0, 0.306]], "relaxed_in": "r²SCAN+rVV10", "before_relaxation": {"source": "a calculated one, made by putting other elements into a structure from the Materials Project or the Crystallography Open Database and relaxing it with the learned potential PET-OMat", "space_group": "Immm", "cell": {"a": 4.043, "b": 5.392, "c": 12.778}, "sites": [["Y", "4i", 0, 0, 0.1606], ["Se", "2b", 0, 0.5, 0.5], ["S", "4j", 0.5, 0, 0.3035]]}}, "notes_on_the_results": {"notes": ["Through its 2 Se and 4 S, Y shares edges with 7 Y, and corners with 4 Y (Y–S/Se–Y 162 to 180°).", "The Y₂S₃ in the mixture lies 10 meV per atom below a measured form, which is in space group P2_1/m (COD 4030479).", "The relaxed crystal is itself among the listed phases, one built by analogy with a form of Y₂TeS₂.", "No moments survive from a start with parallel spins.", "The band gap is indirect, from the zone-boundary point k = (0, 0.5, 0.5) to the zone-boundary point k = (0, 0, 1). The least direct gap lies at the zone-boundary point k = (0, 0.5, 0.5). Here k is in the reciprocal axes of the conventional cell."]}, "run_times": {"relaxation_and_ground_state": ["The learned potential PET-MAD, first guess at the structure, which DFT may not use (5 atoms): 11 s on 4 vCPUs (Intel Xeon).", "r²SCAN+rVV10 single point, 2 runs (5 atoms): 9 s (72 k-points, spin-polarised) and 9 s (320 k-points) on 4 vCPUs (AMD EPYC).", "r²SCAN+rVV10 relaxation (5 atoms, 72 k-points, 5 steps): 9 s on 4 vCPUs (AMD EPYC).", "r²SCAN+rVV10 single point with band energies, 3 runs (5 atoms, 72 k-points): from 7 s (bands at 13 k-points) to 12 s (bands at 96 k-points) on 4 vCPUs (AMD EPYC), summing to 27 s.", "Together these used 4.3 vCPU-minutes."]}}